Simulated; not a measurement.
{"formula": "SrAu2Zn3", "space_group": "C2/m", "property": "Bader charges", "method": {"name": "r²SCAN, with Bader's analysis of the density", "program": "our DFT code", "known_error": "In our tests on over 100 crystals, our DFT code's and VASP's mean charges of an element differed by 0.01 e in the median, and by about 0.3 e at most, in perchlorates, where our DFT code's match a calculation with all the electrons."}, "notes": ["Sites are numbered by element in the order of the structure's list, and are given only where an element's atoms differ by 0.05 e or more.", "A Bader charge is not an oxidation state: in a salt it's usually smaller, and in an alloy it also counts how the atoms share the space.", "Our own script averages the atoms' charges, and gives any maximum of the density on a bond between two like atoms of a non-metal or metalloid to those atoms.", "Electrons between the atoms, as in an electride, count as an atom's unless the density has a maximum there.", "The values leave out spin–orbit coupling."], "caution": "The crystal's structure or ground state is in some doubt; see the notes after the results.", "values": {"mean_charges_e": {"Sr": 1.45, "Au": -1.12, "Zn": 0.26}, "charges_of_unlike_sites_e": {"Au1": -1.19, "Au2": -1.05, "Zn1": 0.26, "Zn2": 0.3, "Zn3": 0.23}, "mean_basin_volumes_Å3": {"Sr": 20.2, "Au": 28.5, "Zn": 15.4}}, "structure": {"cell": {"a": 15.658, "b": 4.376, "c": 8.026, "beta": 116.08}, "sites": [["Sr", "4i", 0.1505, 0, 0.0799], ["Au", "4i", 0.1823, 0, 0.6583], ["Au", "4i", 0.4822, 0, 0.8176], ["Zn", "4i", 0.0152, 0, 0.3546], ["Zn", "4i", 0.3122, 0, 0.542], ["Zn", "4i", 0.4051, 0, 0.3376]], "relaxed_in": "r²SCAN", "starting_structure": "a calculated one from the Alexandria database"}, "ground_state": {"method": "r²SCAN", "program": "our DFT code", "energy_above_hull_meV_per_atom": 41, "magnetic_order": "none"}, "notes_on_the_results": {"notes": ["The remaining notes are on the crystal's structure and ground state.", "Another structure of this formula, one from Alexandria in space group P6/mmm, lies 9 meV per atom below the crystal."]}, "run_times": {"this_property": ["Our DFT code, r²SCAN single point with Bader charges (12 atoms, 384 k-points): 25 s on 16 vCPUs (Intel Xeon)."]}}